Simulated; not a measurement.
{"property": "how strain changes a point defect's energies", "host": "θ-phase CuAl2", "formula": "CuAl2", "defect": "Sn on a site of Cu", "symbol": "Sn_Cu", "method": "Plane-wave PAW DFT, in a supercell of 96 sites with 6×6×6 k-points, Methfessel–Paxton smearing of 0.2 eV and the defect's own symmetry, at 0 K and without vibrations, dispersion or spin–orbit coupling. It started on that site and was rattled and relaxed, and no other site was searched. PBEsol relaxed the atoms to 0.005 eV/Å without strain, and to 0.01 at each strain of the series. r²SCAN and RPBE each moved the atoms again, without strain. Each method has its own lattice and elastic constants, and its cutoff's middle is 390 eV in PBEsol, 450 eV in r²SCAN and 390 eV in RPBE. Each relaxed cell was searched for lower electronic states of that symmetry. A strained one starts from the unstrained structure and magnetic order, so another form may come lower under strain. Dipoles come from the stress less the perfect supercell's, averaged over the defect's own symmetry.", "known_error": "On about 4×4×4 k-points the main method (PBEsol, or RPBE in Fe, Co and Ni) missed 63 measured volumes of solutes and vacancies in elemental metals by just over 25% of their mean size on average, with every clear sign right, which narrowly fails a mark that was set beforehand. It was worst in iron and for both vacancies that were checked, whose contractions came out about twice the measured ones. No compound was checked. The series' departures from straight lines depend on the k-mesh, and are unsure.", "definitions": "Strain and stress are positive in tension. The conventional cell's a lies along x and its b in the plane of x and y, and tensors are listed as xx, yy, zz, yz, xz and xy. The elastic dipole is minus the formation energy's slope in the strain, with the atoms' chemical potentials fixed. The relaxation volume is that energy's slope in the pressure, where 1 Å³ is 6.24 meV/GPa. It's the crystal's change of volume at a fixed number of sites. An atom's listed neighbours are only its nearest, and may leave out bonds that are over about a tenth longer. Under biaxial strain the crystal is a film on the named plane with a free face, and under uniaxial stress a bar along the named direction with free sides, both by linear elasticity.", "notes": ["In this host the slopes under biaxial strain or uniaxial stress may depend on the k-mesh. In three of eight repeats on a finer k-mesh in non-cubic metals, a single defect's slope under biaxial strain or uniaxial stress moved by 12 to 17%, while its volume held."], "host_crystal": {"space_group": "I4/mcm", "a_b_c_Å": {"PBEsol": [5.999, 5.999, 4.818], "r²SCAN": [6.001, 6.001, 4.8], "RPBE": [6.107, 6.107, 4.913]}, "volume_per_atom_Å3": {"PBEsol": 14.45, "r²SCAN": 14.4, "RPBE": 15.27}, "bulk_modulus_GPa": {"PBEsol": 109, "r²SCAN": 114, "RPBE": 94}, "elastic_constants_in_PBEsol_GPa": {"C11": 186, "C12": 78, "C13": 65, "C33": 194, "C44": 33, "C66": 54}}, "structure_in_PBEsol": {"point_group_within_0.04_Å": "422", "in_words": "One Sn has 2 Cu at 2.47 Å, and lies on a site of Cu, which in the perfect crystal has 10 neighbours at a mean 2.53 Å.", "nearest_atoms_Å": ["Sn 0.00 0.00 0.00", "Cu 0.00 0.00 2.47", "Cu 0.00 0.00 -2.47"]}, "Bader_charges_and_volumes_in_PBEsol": "Sn -1.35 e and 26.0 Å³; the perfect host's Al +0.90 e and 11.9 Å³; the perfect host's Cu -1.81 e and 19.5 Å³", "elastic_dipole_eV": {"PBEsol": [11.3, 11.3, 16.6, 0.0, 0.0, 0.0], "r²SCAN": [12.2, 12.2, 18.1, 0.0, 0.0, 0.0], "RPBE": [10.3, 10.3, 15.4, 0.0, 0.0, 0.0]}, "relaxation_volume_Å3": {"PBEsol": 19.3, "r²SCAN": 20.0, "RPBE": 20.5}, "slopes_of_the_formation_energy": {"meV_per_%_of_biaxial_strain": {"(0 0 1)": {"PBEsol": -114, "r²SCAN": -120, "RPBE": -108}}, "meV_per_%_of_strain_under_uniaxial_stress": {"[1 0 0]": {"PBEsol": -37, "r²SCAN": -38, "RPBE": -35}}}, "agreement_of_the_methods": "Each of the defect's volumes and slopes has 3 methods. Of the 3 that aren't close to zero, they agree on every sign, and their range is a median 9% of the largest size.", "series_in_PBEsol": {"hydrostatic_pressure": {"volume_change_%": [-1.5, 0.0, 1.5], "pressure_GPa": [1.69, 0.0, -1.58], "defect": {"change_in_formation_energy_meV": [200, 0, -193], "mean_distance_from_Sn_to_its_2_nearest_Cu_Å": [2.457, 2.471, 2.485]}}, "biaxial_strain_on_(0 0 1)": {"strain_%": [-2.0, -1.0, 0.0, 1.0, 2.0], "stress_GPa": [-4.53, -2.26, 0.0, 2.13, 4.16], "volume_change_per_unit_strain": 1.33, "defect": {"change_in_formation_energy_meV": [305, 133, 0, -105, -211], "mean_distance_from_Sn_to_its_2_nearest_Cu_Å": [2.501, 2.486, 2.471, 2.455, 2.44]}}, "uniaxial_stress_along_[1 0 0]": {"strain_%": [-1.0, 0.0, 1.0], "stress_GPa": [-1.43, 0.0, 1.45], "volume_change_per_unit_strain": 0.44, "defect": {"change_in_formation_energy_meV": [44, 0, -31], "mean_distance_from_Sn_to_its_2_nearest_Cu_Å": [2.476, 2.471, 2.465]}}}, "run_times": ["PBEsol relaxation, in the DFT code (96 atoms): 22 s on 32 vCPUs (Intel Xeon).", "PBEsol relaxation and search for lower states of the perfect supercell, in the DFT code (96 atoms): 37 s on 32 vCPUs (AMD EPYC).", "PBEsol relaxation and search for lower states, in the DFT code (96 atoms): 130 s on 32 vCPUs (AMD EPYC).", "PBEsol relaxations and searches for lower states under strain of the perfect supercell, in the DFT code, 3 runs (96 atoms): 70 to 139 s each on 32 vCPUs (AMD EPYC).", "PBEsol relaxations and searches for lower states under strain, in the DFT code, 3 runs (96 atoms): 227 to 644 s each on 32 vCPUs (AMD EPYC, Intel Xeon).", "r²SCAN relaxation and search for lower states of the perfect supercell, in the DFT code (96 atoms): 51 s on 32 vCPUs (AMD EPYC).", "r²SCAN relaxation and search for lower states, in the DFT code (96 atoms): 211 s on 32 vCPUs (Intel Xeon).", "RPBE relaxation and search for lower states of the perfect supercell, in the DFT code (96 atoms): 33 s on 32 vCPUs (AMD EPYC).", "RPBE relaxation and search for lower states, in the DFT code (96 atoms): 100 s on 32 vCPUs (AMD EPYC)."]}